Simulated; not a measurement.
{"material": "SnP₃ on GaN(0001)", "family": "contacts to nitride semiconductors", "design": {"semiconductor": "GaN", "face": "(0001)", "contact": "SnP3"}, "name": "SnP₃ on GaN(0001)", "semiconductor": "GaN", "semiconductor_face": "(0001)", "contact": "SnP3", "contact_structure": "relaxed from COD 1527463", "contact_space_group": "R-3m", "spin": "none, so any magnetic order is left out", "terminating_element": null, "segregated_element": null, "method": "Periodic cells of alternating semiconductor and contact, each with two interfaces and its own orientation of the contact, which takes the strain. The learned potential PET-MAD chose each cell's endings and arrangement. Our DFT code then relaxed all but the semiconductor's middle in r²SCAN (PAW, 480 eV). A barrier joins r²SCAN's Fermi level to the bulk's HSE06 band edges through the electrostatic potential in that middle, with spin–orbit coupling in the valence edge. It is the named face's, and the interface energy is the mean of that face's and the opposite one's. The interface energy is against the bulk semiconductor and the strained contact, whose strain energy is the learned potential's, at the chemical potentials given, which are in the middle of any range that is left free, and against the pure element for any added atoms. That with no reservoir has each cell at the potentials that favour it least, of those that the two crystals allow. A relaxation has settled once its forces are under 0.12 eV/Å and the next step promises under 0.03 eV, or once they are under 0.35 eV/Å and two steps have gained under 0.03 eV.", "check_against_measurements": {"summary": "This method failed its comparison with measurements on such contacts. Against published electron barriers of 13 contacts on GaN and AlN, it was 1.16 eV off (root mean square), though studies of n-type and p-type layers differ by more than that among themselves. Within one study, the difference between two contacts was 1.00 eV off, which is worse than the 0.42 eV of predicting none. AlGaN₂, BN, most compounds and interface energies are unchecked. That comparison came before the search was made to favour stoichiometric faces, and a rerun of most of its cases was still worse than predicting none. The calculated gaps of GaN and AlN are 3.15 and 5.61 eV, against a measured 3.43 (Liu et al., MRS Proceedings) and 6.02 (Physical Review B 82, 075208, 2010). So these values are this method's, and aren't known to be a real contact's.", "properties": {}}, "notes": ["with one cell, the barrier is that of the arrangement found, and another search could give a different one", "on this polar face the barrier is rough, as the potential's slope in the semiconductor's middle is followed in a straight line to the face", "every interface is clean and at 0 K; the search lets the outer 3 to 4 Å of each crystal mix, which for a reactive metal can take up most or all of the contact, as that may be only 11 Å thick", "the search is short and can miss the lowest arrangement, and the barriers have no image lowering or band bending", "the k-mesh is shifted to leave out the zone's centre, so states at a band's very edge aren't sampled; a negative barrier means that the Fermi level lies in the band, and its size is rough", "VASP supplied the band edges' small steps from the k-mesh to the true extrema, and the spin–orbit shift", "in choosing the cells, any more or less N than a stoichiometric face has was priced at whichever end of the semiconductor's range of chemical potentials favours it least", "the search could add or remove outer atoms, so the element that meets the contact needn't be the one that usually ends this face"], "electron_barrier_eV": 0.7, "hole_barrier_eV": 2.45, "hse06_band_gap_eV": 3.15, "interface_energy_J_per_m2": 1.08, "interface_energy_with_no_reservoir_J_per_m2": 1.09, "values_are": "means over the cells", "cells_without_a_result": 0, "barrier_standard_error_eV": 0.27, "barrier_standard_error_is": "from the 0.27 eV by which such a contact's cells usually scatter", "chemical_potentials_against_the_elements_eV": {"Ga": -0.65, "N": -0.65, "Sn": -0.11, "P": -0.04}, "cells": [{"contact_face": "(10-11)", "contact_strains_percent": [6.6, -6.5], "area_angstrom2": 61.6, "formula": "Ga63N63P36Sn13", "electron_barrier_eV": 0.7, "hole_barrier_eV": 2.45, "interface_energy_J_per_m2": 1.08, "rough_electron_barrier_at_the_opposite_face_eV": 1.0, "k_mesh": [6, 2, 1], "largest_force_eV_per_angstrom": 0.095, "relaxation_settled": true, "thickest_mixed_layer_angstrom": 0.0, "contact_atoms": 49, "contact_atoms_over_3.6_angstrom_from_the_semiconductors": 34, "structure_from_the_learned_potential": {"lattice_angstrom": [[0.0, 5.523, 0.0], [-11.159, -2.761, 0.0], [1.249, -2.834, 40.647]], "species": ["P", "P", "P", "P", "P", "P", "Sn", "Sn", "P", "Sn", "Sn", "Sn", "P", "P", "P", "N", "N", "N", "N", "N", "N", "N", "Ga", "Ga", "Ga", "Ga", "Ga", "Ga", "Ga", "N", "N", "N", "N", "N", "N", "N", "Ga", "Ga", "Ga", "Ga", "Ga", "Ga", "Ga", "N", "N", "N", "N", "N", "N", "N", "Ga", "Ga", "Ga", "Ga", "Ga", "Ga", "Ga", "N", "N", "N", "N", "N", "N", "N", "Ga", "Ga", "Ga", "Ga", "Ga", "Ga", "Ga", "N", "N", "N", "N", "N", "N", "N", "Ga", "Ga", "Ga", "Ga", "Ga", "Ga", "Ga", "N", "N", "N", "N", "N", "N", "N", "Ga", "Ga", "Ga", "Ga", "Ga", "Ga", "Ga", "N", "N", "N", "N", "N", "N", "N", "Ga", "Ga", "Ga", "Ga", "Ga", "Ga", "Ga", "N", "N", "N", "N", "N", "N", "N", "Ga", "Ga", "Ga", "Ga", "Ga", "Ga", "Ga", "N", "N", "N", "N", "N", "N", "N", "Ga", "Ga", "Ga", "Ga", "Ga", "Ga", "Ga", "P", "P", "P", "P", "P", "P", "P", "P", "Sn", "Sn", "Sn", "Sn", "P", "P", "P", "P", "P", "P", "Sn", "Sn", "P", "P", "P", "P", "P", "P", "P", "P", "P", "P", "Sn", "Sn", "P", "P"], "cartesian_positions_angstrom": [[-2.257, 4.52, -16.164], [-5.27, 2.452, -15.927], [-7.99, 0.533, -15.926], [-10.821, -1.738, -16.062], [-7.45, 2.656, -15.854], [-1.832, 1.119, -15.863], [-4.782, -0.556, -15.644], [-10.59, 0.865, -15.744], [-0.112, 3.366, -13.212], [-6.334, 0.212, -12.911], [-8.333, 2.955, -12.888], [-2.93, 0.44, -12.887], [-0.051, 5.508, -12.515], [-4.765, 2.544, -12.479], [-9.287, 0.113, -12.417], [-0.004, 5.487, -10.764], [-9.527, 0.022, -10.699], [-4.785, 2.722, -10.732], [-6.367, 0.009, -10.697], [-7.999, 2.796, -10.675], [-3.169, 0.017, -10.711], [-1.606, 2.744, -10.64], [-0.061, 1.866, -10.081], [-6.409, 1.843, -10.053], [-3.133, 1.836, -10.021], [-9.555, 1.877, -10.005], [-7.913, -0.925, -10.002], [-1.638, 4.532, -10.07], [-4.755, -0.899, -10.102], [-11.133, -0.933, -8.126], [-6.381, 1.849, -8.111], [-9.571, 1.839, -8.09], [-7.965, -0.912, -8.083], [-3.202, 1.838, -8.078], [-4.778, -0.929, -8.142], [-1.587, 4.615, -8.109], [-1.587, 2.763, -7.478], [-7.968, 2.764, -7.442], [-6.356, 0.006, -7.458], [-9.568, -0.006, -7.444], [-3.187, -0.005, -7.461], [-4.783, 2.767, -7.455], [-11.169, -2.757, -7.446], [-9.564, 0.001, -5.507], [-6.37, 0.002, -5.516], [-7.97, 2.762, -5.507], [-3.19, -0.004, -5.514], [-4.784, 2.765, -5.512], [-0.0, 0.001, -5.507], [-1.589, 2.76, -5.523], [-0.002, 1.843, -4.862], [-7.966, -0.917, -4.864], [-9.566, 1.843, -4.861], [-4.779, -0.92, -4.861], [-6.372, 1.842, -4.862], [-1.596, 4.598, -4.866], [-3.185, 1.841, -4.871], [0.0, 1.841, -2.917], [-7.971, -0.92, -2.917], [-9.565, 1.841, -2.917], [-4.783, -0.92, -2.917], [-6.377, 1.841, -2.917], [-1.594, 4.602, -2.917], [-3.188, 1.841, -2.917], [-9.565, 0.0, -2.277], [-6.377, 0.0, -2.277], [-7.971, 2.761, -2.277], [-3.188, 0.0, -2.277], [-4.783, 2.761, -2.277], [0.0, 0.0, -2.277], [-1.594, 2.761, -2.277], [-9.565, 0.0, -0.32], [-6.377, 0.0, -0.32], [-7.971, 2.761, -0.32], [-3.188, 0.0, -0.32], [-4.783, 2.761, -0.32], [0.0, 0.0, -0.32], [-1.594, 2.761, -0.32], [0.0, 1.841, 0.32], [-7.971, -0.92, 0.32], [-9.565, 1.841, 0.32], [-4.783, -0.92, 0.32], [-6.377, 1.841, 0.32], [-1.594, 4.602, 0.32], [-3.188, 1.841, 0.32], [0.0, 1.841, 2.277], [-7.971, -0.92, 2.277], [-9.565, 1.841, 2.277], [-4.783, -0.92, 2.277], [-6.377, 1.841, 2.277], [-1.594, 4.602, 2.277], [-3.188, 1.841, 2.277], [-9.565, 0.0, 2.917], [-6.377, 0.0, 2.917], [-7.971, 2.761, 2.917], [-3.188, 0.0, 2.917], [-4.783, 2.761, 2.917], [0.0, 0.0, 2.917], [-1.594, 2.761, 2.917], [-9.564, 0.0, 4.877], [-6.384, 0.001, 4.884], [-7.975, 2.764, 4.878], [-3.189, -0.002, 4.869], [-4.787, 2.761, 4.877], [0.002, -0.0, 4.881], [-1.594, 2.762, 4.876], [0.003, 1.844, 5.501], [-7.979, -0.923, 5.514], [-9.561, 1.837, 5.507], [-4.782, -0.917, 5.495], [-6.384, 1.846, 5.505], [-1.596, 4.605, 5.501], [-3.189, 1.836, 5.49], [-11.157, -0.913, 7.465], [-3.19, 1.83, 7.446], [-9.552, 1.831, 7.476], [-1.6, 4.609, 7.466], [-4.783, -0.914, 7.458], [-6.389, 1.851, 7.475], [-7.988, -0.926, 7.492], [-11.147, -2.761, 8.063], [-6.381, 0.001, 8.061], [-1.606, 2.759, 8.062], [-4.772, 2.761, 8.056], [-9.578, 0.004, 8.123], [-3.194, 0.005, 8.099], [-7.982, 2.762, 8.126], [-11.127, -2.764, 10.0], [-1.624, 2.759, 10.01], [-6.385, 0.008, 10.019], [-4.76, 2.759, 9.999], [-9.595, 0.002, 10.132], [-3.206, -0.002, 10.098], [-7.984, 2.773, 10.146], [-1.568, 4.593, 10.614], [-6.348, 1.845, 10.63], [-4.812, -0.943, 10.656], [-7.967, -0.877, 10.697], [-0.062, 1.818, 10.666], [-9.59, 1.85, 10.8], [-3.193, 1.857, 10.738], [-1.003, 4.762, 12.895], [-5.66, 1.963, 12.896], [-0.859, 1.416, 12.919], [-5.388, 4.141, 13.013], [-9.915, 1.654, 13.234], [-7.502, -0.683, 13.127], [-3.137, 1.709, 13.173], [-7.382, 1.319, 14.038], [-3.089, 4.059, 14.384], [-9.827, -1.345, 14.194], [-7.064, 0.867, 16.706], [-1.632, -0.604, 16.862], [-4.649, 3.321, 16.928], [-10.196, -0.938, 16.81], [-6.831, -2.068, 17.088], [-9.696, 1.211, 16.946], [-1.242, 1.949, 16.914], [-4.166, -0.096, 17.287], [-4.025, 2.636, 19.553], [-9.622, -1.589, 19.502], [-6.562, 0.196, 19.572], [-0.92, 4.232, 19.399], [-4.367, 0.058, 19.475], [-9.879, 1.337, 19.166], [-7.053, -1.94, 19.309], [-1.439, 2.106, 19.145], [-3.754, -0.582, 22.522], [-9.349, 0.787, 22.366], [-6.477, -2.547, 22.513], [-0.877, 1.519, 22.271], [-6.79, 0.42, 22.211], [-1.19, -1.062, 22.185], [-4.27, 2.807, 22.38], [-9.837, -1.354, 22.142]]}, "structure_relaxed_in_r2scan": {"lattice_angstrom": [[0.0, 5.523, 0.0], [-11.159, -2.761, 0.0], [1.25, -2.911, 40.794]], "species": ["P", "P", "P", "P", "P", "P", "Sn", "Sn", "P", "Sn", "Sn", "Sn", "P", "P", "P", "N", "N", "N", "N", "N", "N", "N", "Ga", "Ga", "Ga", "Ga", "Ga", "Ga", "Ga", "N", "N", "N", "N", "N", "N", "N", "Ga", "Ga", "Ga", "Ga", "Ga", "Ga", "Ga", "N", "N", "N", "N", "N", "N", "N", "Ga", "Ga", "Ga", "Ga", "Ga", "Ga", "Ga", "N", "N", "N", "N", "N", "N", "N", "Ga", "Ga", "Ga", "Ga", "Ga", "Ga", "Ga", "N", "N", "N", "N", "N", "N", "N", "Ga", "Ga", "Ga", "Ga", "Ga", "Ga", "Ga", "N", "N", "N", "N", "N", "N", "N", "Ga", "Ga", "Ga", "Ga", "Ga", "Ga", "Ga", "N", "N", "N", "N", "N", "N", "N", "Ga", "Ga", "Ga", "Ga", "Ga", "Ga", "Ga", "N", "N", "N", "N", "N", "N", "N", "Ga", "Ga", "Ga", "Ga", "Ga", "Ga", "Ga", "N", "N", "N", "N", "N", "N", "N", "Ga", "Ga", "Ga", "Ga", "Ga", "Ga", "Ga", "P", "P", "P", "P", "P", "P", "P", "P", "Sn", "Sn", "Sn", "Sn", "P", "P", "P", "P", "P", "P", "Sn", "Sn", "P", "P", "P", "P", "P", "P", "P", "P", "P", "P", "Sn", "Sn", "P", "P"], "cartesian_positions_angstrom": [[-2.241, 4.51, -16.186], [-5.225, 2.467, -15.981], [-7.954, 0.496, -16.014], [-10.806, -1.71, -16.109], [-7.387, 2.6, -15.863], [-1.803, 1.1, -15.855], [-4.777, -0.537, -15.632], [-10.564, 0.888, -15.737], [-0.179, 3.369, -13.196], [-6.338, 0.296, -12.922], [-8.402, 2.988, -12.905], [-2.934, 0.411, -12.9], [-0.08, 5.513, -12.516], [-4.724, 2.51, -12.495], [-9.347, 0.115, -12.43], [-0.011, 5.49, -10.741], [-9.545, 0.025, -10.679], [-4.779, 2.717, -10.715], [-6.372, 0.016, -10.705], [-8.004, 2.798, -10.675], [-3.17, 0.006, -10.704], [-1.605, 2.744, -10.585], [-0.056, 1.861, -10.076], [-6.41, 1.848, -10.06], [-3.141, 1.827, -10.026], [-9.555, 1.88, -10.007], [-7.921, -0.919, -10.024], [-1.64, 4.537, -10.065], [-4.761, -0.904, -10.119], [-11.135, -0.937, -8.104], [-6.386, 1.848, -8.101], [-9.575, 1.84, -8.077], [-7.966, -0.91, -8.083], [-3.207, 1.832, -8.061], [-4.784, -0.93, -8.135], [-1.592, 4.614, -8.085], [-1.591, 2.758, -7.491], [-7.972, 2.766, -7.453], [-6.361, 0.004, -7.47], [-9.567, -0.006, -7.45], [-3.194, -0.008, -7.464], [-4.787, 2.765, -7.463], [-11.172, -2.76, -7.444], [-9.564, 0.001, -5.5], [-6.373, 0.002, -5.512], [-7.972, 2.763, -5.502], [-3.193, -0.006, -5.503], [-4.787, 2.764, -5.505], [-0.001, -0.0, -5.494], [-1.591, 2.758, -5.517], [-0.004, 1.842, -4.87], [-7.968, -0.918, -4.872], [-9.567, 1.842, -4.868], [-4.783, -0.921, -4.869], [-6.376, 1.841, -4.872], [-1.598, 4.596, -4.875], [-3.187, 1.84, -4.881], [0.0, 1.841, -2.917], [-7.971, -0.92, -2.917], [-9.565, 1.841, -2.917], [-4.783, -0.92, -2.917], [-6.377, 1.841, -2.917], [-1.594, 4.602, -2.917], [-3.188, 1.841, -2.917], [-9.565, 0.0, -2.277], [-6.377, 0.0, -2.277], [-7.971, 2.761, -2.277], [-3.188, 0.0, -2.277], [-4.783, 2.761, -2.277], [0.0, 0.0, -2.277], [-1.594, 2.761, -2.277], [-9.565, 0.0, -0.32], [-6.377, 0.0, -0.32], [-7.971, 2.761, -0.32], [-3.188, 0.0, -0.32], [-4.783, 2.761, -0.32], [0.0, 0.0, -0.32], [-1.594, 2.761, -0.32], [0.0, 1.841, 0.32], [-7.971, -0.92, 0.32], [-9.565, 1.841, 0.32], [-4.783, -0.92, 0.32], [-6.377, 1.841, 0.32], [-1.594, 4.602, 0.32], [-3.188, 1.841, 0.32], [0.0, 1.841, 2.277], [-7.971, -0.92, 2.277], [-9.565, 1.841, 2.277], [-4.783, -0.92, 2.277], [-6.377, 1.841, 2.277], [-1.594, 4.602, 2.277], [-3.188, 1.841, 2.277], [-9.565, 0.0, 2.917], [-6.377, 0.0, 2.917], [-7.971, 2.761, 2.917], [-3.188, 0.0, 2.917], [-4.783, 2.761, 2.917], [0.0, 0.0, 2.917], [-1.594, 2.761, 2.917], [-9.561, 0.002, 4.869], [-6.385, 0.002, 4.875], [-7.974, 2.766, 4.87], [-3.187, -0.002, 4.86], [-4.786, 2.761, 4.869], [0.006, 0.001, 4.874], [-1.591, 2.763, 4.867], [0.007, 1.846, 5.506], [-7.978, -0.922, 5.521], [-9.557, 1.838, 5.515], [-4.783, -0.915, 5.495], [-6.386, 1.846, 5.508], [-1.594, 4.606, 5.502], [-3.187, 1.838, 5.489], [-11.151, -0.91, 7.456], [-3.186, 1.833, 7.43], [-9.548, 1.832, 7.471], [-1.595, 4.611, 7.452], [-4.782, -0.91, 7.442], [-6.392, 1.853, 7.462], [-7.985, -0.923, 7.483], [-11.142, -2.759, 8.074], [-6.38, 0.004, 8.076], [-1.601, 2.762, 8.067], [-4.773, 2.763, 8.052], [-9.573, 0.004, 8.145], [-3.192, 0.005, 8.098], [-7.979, 2.768, 8.148], [-11.124, -2.76, 9.994], [-1.616, 2.762, 10.0], [-6.378, 0.013, 10.016], [-4.76, 2.764, 9.974], [-9.59, 0.004, 10.133], [-3.198, 0.002, 10.071], [-7.974, 2.781, 10.142], [-1.567, 4.596, 10.632], [-6.338, 1.848, 10.654], [-4.799, -0.943, 10.659], [-7.959, -0.867, 10.751], [-0.06, 1.815, 10.69], [-9.586, 1.856, 10.817], [-3.196, 1.863, 10.725], [-1.029, 4.796, 12.895], [-5.694, 2.008, 12.914], [-0.898, 1.442, 12.931], [-5.365, 4.178, 12.985], [-9.913, 1.692, 13.246], [-7.482, -0.665, 13.159], [-3.161, 1.721, 13.132], [-7.464, 1.363, 14.002], [-3.112, 4.117, 14.397], [-9.874, -1.247, 14.253], [-7.086, 0.862, 16.703], [-1.614, -0.63, 16.927], [-4.667, 3.319, 16.931], [-10.243, -0.907, 16.88], [-6.825, -2.091, 17.136], [-9.706, 1.224, 17.022], [-1.267, 1.941, 17.007], [-4.145, -0.112, 17.321], [-4.058, 2.627, 19.618], [-9.644, -1.554, 19.574], [-6.552, 0.163, 19.653], [-0.898, 4.206, 19.51], [-4.376, 0.045, 19.502], [-9.878, 1.366, 19.236], [-7.065, -1.952, 19.348], [-1.451, 2.098, 19.225], [-3.735, -0.644, 22.608], [-9.3, 0.712, 22.475], [-6.454, -2.65, 22.574], [-0.823, 1.437, 22.404], [-6.72, 0.294, 22.32], [-1.159, -1.146, 22.297], [-4.265, 2.759, 22.42], [-9.811, -1.407, 22.226]]}}], "run_times": ["structure search with the learned potential PET-MAD (175 atoms): 818 s on 16 vCPUs (AMD EPYC).", "r²SCAN relaxation in our DFT code (175 atoms): 365 s on 16 vCPUs (AMD EPYC).", "r²SCAN single point in our DFT code (175 atoms): 455 s on 16 vCPUs (AMD EPYC)."]}